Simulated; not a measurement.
{"formula": "Y3IrAl3SnGe", "space_group": "P-6", "property": "Mössbauer parameters", "of": {"nucleus": "193Ir"}, "method": {"name": "r²SCAN", "program": "dft", "known_error": "These runs use's own PAW data, which differ from the ground state's."}, "notes": ["Spin–orbit coupling is left out, which can move the gradients at and beside Ir and Sn. In our tests it moved some heavy elements' by next to nothing, and Bi's in Bi₂Se₃ by over half."], "structure": {"cell": {"a": 7.104, "c": 4.27}, "sites": [["Y", "3j", 0.4113, 0.0106, 0], ["Ir", "1a", 0, 0, 0], ["Al", "3k", 0.2246, 0.2198, 0.5], ["Sn", "1d", "1/3", "2/3", 0.5], ["Ge", "1f", "2/3", "1/3", 0.5]], "relaxed_in": "r²SCAN", "starting_structure": "a calculated one from the Open Quantum Materials Database"}, "values": {"sites": {"Ir": {"isomer_shift_mm_per_s": 0.74, "quadrupole_splitting_mm_per_s": 0.05, "Vzz_1e21_V_per_m2": 0.3, "asymmetry": 0, "Vzz_axis": "along c"}}}, "ground_state": {"method": "r²SCAN", "program": "dft", "energy_above_hull_meV_per_atom": 33, "magnetic_order": "none"}, "notes_on_the_results": {"notes": ["The parameters are for atoms at rest. Velocities are for the γ ray of 73 keV. The splitting has the sign of eQVzz, for the ground level's tabulated quadrupole moment Q of +751 mb (Stone, IAEA, INDC(NDS)-0833, 2021).", "At Ir, a coarser mesh of k-points changes the quadrupole splitting by 0.01 mm/s.", "By Löwdin's projections in the DFT code, Ir's d orbitals hold 8.09 electrons, and dxy + dx²−y² − (dxz + dyz)/2 − dz² is +0.15, with z along the axis of Vzz. These counts move charge from anions to cations, so they compare only between sites with like neighbours, and to about 0.03 electron. A positive imbalance makes Vzz more positive, but uneven p orbitals, which aren't counted, often outweigh it.", "The isomer shift is against Ir metal, from the density at the nucleus by a straight line that is fitted to the measured shifts of 7 sites. So few sites make the known error itself unsure, and five of them are complex ions, which we calculated in salts of our own choice."]}, "run_times": {"this_property": ["r²SCAN single point with electric field gradients (9 atoms, 2,736 k-points): 2.0 min on 4 vCPUs (Intel Xeon).", "r²SCAN single point with electric field gradients on a coarser k-mesh as a check (9 atoms, 1,215 k-points): 64 s on 4 vCPUs (Intel Xeon).", "r²SCAN single point (9 atoms, 588 k-points): 50 s on 4 vCPUs (Intel Xeon).", "Together these used 16 vCPU-minutes."]}}